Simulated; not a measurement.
{"material": "amorphous Dy₀.₉Si₀.₁O₁.₅₅ on 4H-SiC", "family": "amorphous insulators on GaN and silicon carbide", "design": {"channel": "4H-SiC", "host": "Dy", "guest": "Si", "share": 0.1, "nitrogen": 0}, "what": "one periodic stack of amorphous Dy₀.₉Si₀.₁O₁.₅₅ and 4H-SiC(0001), with two interfaces", "formula": "Dy32C120H24O68Si124", "method": "Quenched from the melt with the learned potential PET-MAD, and partly relaxed in r²SCAN (our DFT code) with the channel's inner planes held. The barriers use this stack's line-up, HSE06 edges for the channel, and dielectric-dependent PBE0 edges for the vibrating glass. The channel is two mirrored halves, whose backs are capped with hydrogen and face each other across a gap.", "check_against_measurements": {"summary": "Barriers for holes were compared with 18 photoemission values from three groups, mostly of simple oxides on GaN. A change of insulator within one group's values was 0.63 eV off, against 1.03 eV for predicting no change, but among the metal oxides alone it was hardly better than predicting no change. Barriers for electrons failed the same check (1.6 eV off, no better than no change), and oxynitrides, the interface's own dipole and the other properties are unchecked.", "properties": {"barrier for holes": {"bar": "missed, with an error in a change of 0.63 eV, where 0.5 was allowed and predicting no change gives 1.03", "least_change_taken_as_resolved": "0.65 eV"}}, "failed": {"barrier for electrons": "an error in a change of 1.63 eV, against a bar of 0.50 and 1.60 for predicting no change"}}, "known_limit": "Against 12 measured cases on GaN and SiC, ten of this method's conduction edges were within about 0.8 eV, as often high as low. MgO's was about 3 eV too low, and that of an oxide of Al and Ti 1.5 eV too high. So a change in the barrier for electrons between insulators was no better than predicting none. Where our DFT code holds a lanthanide's 4f shell in the core, it uses pslibrary's PAW files with an added f projector. That projector was set by agreement with VASP, so a repeat in VASP isn't wholly independent.", "caveats": ["The learned potential treated Dy as Y. DFT has Dy with its 4f shell in the core, so the edges leave out any 4f levels.", "By our own rule, a cell is partly crystallised if its cations' strongest Bragg peak is over half a perfect crystal's. Glassy ones have 0.15 to 0.4 of it, and some lie between.", "The hybrid's gaps of these glasses can miss those of real films by about 2 eV either way. Silica's is 9.9 eV against a measured 8.9 (Afanas'ev and Stesmans, 2000), and MgO's barriers on GaN are 2.3 eV for holes and 0.1 for electrons, against a measured 1.2 and 2.8 (Supardan and colleagues, 2019)."], "quench_ps": 13.8, "partly_crystallised": false, "strongest_bragg_peak_of_the_cations": 0.459, "barriers_ev": {"electrons": 0.164, "holes": 2.324}, "r2scan_gap_at_one_k_point_ev": 2.461, "largest_force_left_ev_angstrom": 0.161, "structure_from_learned_potential": {"lattice_angstrom": [[9.228, 5.328, 0.0], [-9.228, 5.328, 0.0], [0.0, 0.0, 44.804]], "sites_fractional": [["Si", 0.0, 0.5107, 0.6105], ["Si", 0.174, 0.8383, 0.6099], ["Si", 0.0085, 0.0123, 0.6149], ["Si", 0.16, 0.3392, 0.6124], ["Si", 0.3311, 0.6746, 0.6116], ["Si", 0.336, 0.1732, 0.6123], ["Si", 0.4985, 0.5047, 0.6133], ["Si", 0.6689, 0.8379, 0.6118], ["Si", 0.498, 0.0052, 0.6119], ["Si", 0.6718, 0.3431, 0.6115], ["Si", 0.8346, 0.6748, 0.6119], ["Si", 0.8312, 0.1691, 0.6099], ["C", 0.1685, 0.6718, 0.5959], ["C", 0.3358, 0.0066, 0.5969], ["C", 0.1683, 0.1747, 0.5989], ["C", 0.3317, 0.5056, 0.5992], ["C", 0.5014, 0.8393, 0.5984], ["C", 0.5019, 0.3403, 0.5983], ["C", 0.6652, 0.67, 0.598], ["C", 0.8381, 0.0032, 0.5985], ["C", 0.664, 0.1702, 0.5977], ["C", 0.8339, 0.5088, 0.5968], ["C", 0.0055, 0.8427, 0.5995], ["C", 0.9965, 0.3387, 0.597], ["Si", 0.167, 0.6672, 0.5547], ["Si", 0.3342, 0.0013, 0.5551], ["Si", 0.1663, 0.1676, 0.5561], ["Si", 0.333, 0.5009, 0.5561], ["Si", 0.5001, 0.8343, 0.5557], ["Si", 0.5004, 0.3349, 0.5559], ["Si", 0.666, 0.6665, 0.5558], ["Si", 0.835, 0.0001, 0.5558], ["Si", 0.6655, 0.167, 0.5554], ["Si", 0.8331, 0.5014, 0.5552], ["Si", 0.0009, 0.8356, 0.5561], ["Si", 0.9995, 0.3343, 0.5553], ["C", 0.1667, 0.5, 0.5415], ["C", 0.3333, 0.8333, 0.5415], ["C", 0.1667, 1.0, 0.5415], ["C", 0.3333, 0.3333, 0.5415], ["C", 0.5, 0.6667, 0.5415], ["C", 0.5, 0.1667, 0.5415], ["C", 0.6667, 0.5, 0.5415], ["C", 0.8333, 0.8333, 0.5415], ["C", 0.6667, 1.0, 0.5415], ["C", 0.8333, 0.3333, 0.5415], ["C", 0.0, 0.6667, 0.5415], ["C", 0.0, 0.1667, 0.5415], ["Si", 0.1667, 0.5, 0.4993], ["Si", 0.3333, 0.8333, 0.4993], ["Si", 0.1667, 1.0, 0.4993], ["Si", 0.3333, 0.3333, 0.4993], ["Si", 0.5, 0.6667, 0.4993], ["Si", 0.5, 0.1667, 0.4993], ["Si", 0.6667, 0.5, 0.4993], ["Si", 0.8333, 0.8333, 0.4993], ["Si", 0.6667, 1.0, 0.4993], ["Si", 0.8333, 0.3333, 0.4993], ["Si", 0.0, 0.6667, 0.4993], ["Si", 0.0, 0.1667, 0.4993], ["C", 0.1667, 0.6667, 0.4852], ["C", 0.3333, 0.0, 0.4852], ["C", 0.1667, 0.1667, 0.4852], ["C", 0.3333, 0.5, 0.4852], ["C", 0.5, 0.8333, 0.4852], ["C", 0.5, 0.3333, 0.4852], ["C", 0.6667, 0.6667, 0.4852], ["C", 0.8333, 0.0, 0.4852], ["C", 0.6667, 0.1667, 0.4852], ["C", 0.8333, 0.5, 0.4852], ["C", 0.0, 0.8333, 0.4852], ["C", 0.0, 0.3333, 0.4852], ["Si", 0.1667, 0.6667, 0.443], ["Si", 0.3333, 0.0, 0.443], ["Si", 0.1667, 0.1667, 0.443], ["Si", 0.3333, 0.5, 0.443], ["Si", 0.5, 0.8333, 0.443], ["Si", 0.5, 0.3333, 0.443], ["Si", 0.6667, 0.6667, 0.443], ["Si", 0.8333, 0.0, 0.443], ["Si", 0.6667, 0.1667, 0.443], ["Si", 0.8333, 0.5, 0.443], ["Si", 0.0, 0.8333, 0.443], ["Si", 0.0, 0.3333, 0.443], ["C", 1.0, 0.5, 0.4291], ["C", 0.1667, 0.8333, 0.4291], ["C", 0.0, 0.0, 0.4291], ["C", 0.1667, 0.3333, 0.4291], ["C", 0.3333, 0.6667, 0.4291], ["C", 0.3333, 0.1667, 0.4291], ["C", 0.5, 0.5, 0.4291], ["C", 0.6667, 0.8333, 0.4291], ["C", 0.5, 1.0, 0.4291], ["C", 0.6667, 0.3333, 0.4291], ["C", 0.8333, 0.6667, 0.4291], ["C", 0.8333, 0.1667, 0.4291], ["Si", 1.0, 0.5, 0.3869], ["Si", 0.1667, 0.8333, 0.3869], ["Si", 0.0, 0.0, 0.3869], ["Si", 0.1667, 0.3333, 0.3869], ["Si", 0.3333, 0.6667, 0.3869], ["Si", 0.3333, 0.1667, 0.3869], ["Si", 0.5, 0.5, 0.3869], ["Si", 0.6667, 0.8333, 0.3869], ["Si", 0.5, 1.0, 0.3869], ["Si", 0.6667, 0.3333, 0.3869], ["Si", 0.8333, 0.6667, 0.3869], ["Si", 0.8333, 0.1667, 0.3869], ["C", 0.1667, 0.6667, 0.3728], ["C", 0.3333, 0.0, 0.3728], ["C", 0.1667, 0.1667, 0.3728], ["C", 0.3333, 0.5, 0.3728], ["C", 0.5, 0.8333, 0.3728], ["C", 0.5, 0.3333, 0.3728], ["C", 0.6667, 0.6667, 0.3728], ["C", 0.8333, 0.0, 0.3728], ["C", 0.6667, 0.1667, 0.3728], ["C", 0.8333, 0.5, 0.3728], ["C", 0.0, 0.8333, 0.3728], ["C", 0.0, 0.3333, 0.3728], ["H", 0.1667, 0.6667, 0.3489], ["H", 0.3333, 0.0, 0.3489], ["H", 0.1667, 0.1667, 0.3489], ["H", 0.3333, 0.5, 0.3489], ["H", 0.5, 0.8333, 0.3489], ["H", 0.5, 0.3333, 0.3489], ["H", 0.6667, 0.6667, 0.3489], ["H", 0.8333, 0.0, 0.3489], ["H", 0.6667, 0.1667, 0.3489], ["H", 0.8333, 0.5, 0.3489], ["H", 0.0, 0.8333, 0.3489], ["H", 0.0, 0.3333, 0.3489], ["Si", 0.0066, 0.501, 0.9993], ["Si", 0.163, 0.8287, 0.9995], ["Si", 0.0004, 0.0, 0.998], ["Si", 0.168, 0.3312, 0.9998], ["Si", 0.3377, 0.6668, 0.9992], ["Si", 0.3282, 0.1612, 0.9995], ["Si", 0.4939, 0.4911, 0.001], ["Si", 0.6674, 0.8409, 0.002], ["Si", 0.4991, 0.0003, 0.0006], ["Si", 0.6599, 0.3306, 0.0001], ["Si", 0.8339, 0.6652, 0.9982], ["Si", 0.8328, 0.1682, 0.0007], ["C", 0.1696, 0.6661, 0.0139], ["C", 0.3312, 0.996, 0.0134], ["C", 0.1642, 0.1637, 0.014], ["C", 0.3326, 0.4992, 0.0142], ["C", 0.5, 0.8348, 0.0147], ["C", 0.4958, 0.3284, 0.0151], ["C", 0.6653, 0.6674, 0.0118], ["C", 0.8356, 0.003, 0.014], ["C", 0.6658, 0.1668, 0.0142], ["C", 0.8339, 0.4988, 0.0125], ["C", 0.9974, 0.8317, 0.0132], ["C", 0.9998, 0.3323, 0.0135], ["Si", 0.1672, 0.6665, 0.056], ["Si", 0.3328, 0.9992, 0.0559], ["Si", 0.1662, 0.1659, 0.0559], ["Si", 0.3329, 0.4997, 0.0562], ["Si", 0.4996, 0.8335, 0.0566], ["Si", 0.4988, 0.3321, 0.0565], ["Si", 0.6668, 0.667, 0.0557], ["Si", 0.8344, 0.0009, 0.0564], ["Si", 0.6665, 0.1669, 0.0564], ["Si", 0.8339, 0.5003, 0.0555], ["Si", 0.9995, 0.8331, 0.0556], ["Si", 0.9998, 0.3331, 0.056], ["C", 0.1667, 0.5, 0.0701], ["C", 0.3333, 0.8333, 0.0701], ["C", 0.1667, 1.0, 0.0701], ["C", 0.3333, 0.3333, 0.0701], ["C", 0.5, 0.6667, 0.0701], ["C", 0.5, 0.1667, 0.0701], ["C", 0.6667, 0.5, 0.0701], ["C", 0.8333, 0.8333, 0.0701], ["C", 0.6667, 1.0, 0.0701], ["C", 0.8333, 0.3333, 0.0701], ["C", 0.0, 0.6667, 0.0701], ["C", 0.0, 0.1667, 0.0701], ["Si", 0.1667, 0.5, 0.1124], ["Si", 0.3333, 0.8333, 0.1124], ["Si", 0.1667, 1.0, 0.1124], ["Si", 0.3333, 0.3333, 0.1124], ["Si", 0.5, 0.6667, 0.1124], ["Si", 0.5, 0.1667, 0.1124], ["Si", 0.6667, 0.5, 0.1124], ["Si", 0.8333, 0.8333, 0.1124], ["Si", 0.6667, 1.0, 0.1124], ["Si", 0.8333, 0.3333, 0.1124], ["Si", 0.0, 0.6667, 0.1124], ["Si", 0.0, 0.1667, 0.1124], ["C", 0.1667, 0.6667, 0.1265], ["C", 0.3333, 0.0, 0.1265], ["C", 0.1667, 0.1667, 0.1265], ["C", 0.3333, 0.5, 0.1265], ["C", 0.5, 0.8333, 0.1265], ["C", 0.5, 0.3333, 0.1265], ["C", 0.6667, 0.6667, 0.1265], ["C", 0.8333, 0.0, 0.1265], ["C", 0.6667, 0.1667, 0.1265], ["C", 0.8333, 0.5, 0.1265], ["C", 0.0, 0.8333, 0.1265], ["C", 0.0, 0.3333, 0.1265], ["Si", 0.1667, 0.6667, 0.1686], ["Si", 0.3333, 0.0, 0.1686], ["Si", 0.1667, 0.1667, 0.1686], ["Si", 0.3333, 0.5, 0.1686], ["Si", 0.5, 0.8333, 0.1686], ["Si", 0.5, 0.3333, 0.1686], ["Si", 0.6667, 0.6667, 0.1686], ["Si", 0.8333, 0.0, 0.1686], ["Si", 0.6667, 0.1667, 0.1686], ["Si", 0.8333, 0.5, 0.1686], ["Si", 0.0, 0.8333, 0.1686], ["Si", 0.0, 0.3333, 0.1686], ["C", 1.0, 0.5, 0.1825], ["C", 0.1667, 0.8333, 0.1825], ["C", 0.0, 0.0, 0.1825], ["C", 0.1667, 0.3333, 0.1825], ["C", 0.3333, 0.6667, 0.1825], ["C", 0.3333, 0.1667, 0.1825], ["C", 0.5, 0.5, 0.1825], ["C", 0.6667, 0.8333, 0.1825], ["C", 0.5, 1.0, 0.1825], ["C", 0.6667, 0.3333, 0.1825], ["C", 0.8333, 0.6667, 0.1825], ["C", 0.8333, 0.1667, 0.1825], ["Si", 1.0, 0.5, 0.2248], ["Si", 0.1667, 0.8333, 0.2248], ["Si", 0.0, 0.0, 0.2248], ["Si", 0.1667, 0.3333, 0.2248], ["Si", 0.3333, 0.6667, 0.2248], ["Si", 0.3333, 0.1667, 0.2248], ["Si", 0.5, 0.5, 0.2248], ["Si", 0.6667, 0.8333, 0.2248], ["Si", 0.5, 1.0, 0.2248], ["Si", 0.6667, 0.3333, 0.2248], ["Si", 0.8333, 0.6667, 0.2248], ["Si", 0.8333, 0.1667, 0.2248], ["C", 0.1667, 0.6667, 0.2389], ["C", 0.3333, 0.0, 0.2389], ["C", 0.1667, 0.1667, 0.2389], ["C", 0.3333, 0.5, 0.2389], ["C", 0.5, 0.8333, 0.2389], ["C", 0.5, 0.3333, 0.2389], ["C", 0.6667, 0.6667, 0.2389], ["C", 0.8333, 0.0, 0.2389], ["C", 0.6667, 0.1667, 0.2389], ["C", 0.8333, 0.5, 0.2389], ["C", 0.0, 0.8333, 0.2389], ["C", 0.0, 0.3333, 0.2389], ["H", 0.1667, 0.6667, 0.2627], ["H", 0.3333, 0.0, 0.2627], ["H", 0.1667, 0.1667, 0.2627], ["H", 0.3333, 0.5, 0.2627], ["H", 0.5, 0.8333, 0.2627], ["H", 0.5, 0.3333, 0.2627], ["H", 0.6667, 0.6667, 0.2627], ["H", 0.8333, 0.0, 0.2627], ["H", 0.6667, 0.1667, 0.2627], ["H", 0.8333, 0.5, 0.2627], ["H", 0.0, 0.8333, 0.2627], ["H", 0.0, 0.3333, 0.2627], ["Dy", 0.6854, 0.0033, 0.6813], ["O", 0.8004, 0.1343, 0.7665], ["Dy", 0.6668, 0.2321, 0.7462], ["O", 0.2183, 0.7036, 0.8527], ["O", 0.5891, 0.7071, 0.8588], ["Dy", 0.6854, 0.1999, 0.8747], ["Dy", 0.639, 0.0359, 0.8031], ["O", 0.9887, 0.059, 0.894], ["O", 0.0439, 0.4803, 0.8039], ["O", 0.0244, 0.0803, 0.7895], ["Dy", 0.2966, 0.4977, 0.68], ["Dy", 0.364, 0.3454, 0.7427], ["O", 0.2281, 0.8962, 0.9058], ["O", 0.8148, 0.1545, 0.9623], ["Dy", 0.3608, 0.484, 0.8706], ["Dy", 0.6652, 0.6804, 0.6803], ["O", 0.061, 0.9992, 0.7108], ["O", 0.1982, 0.5, 0.9025], ["O", 0.4511, 0.8242, 0.6934], ["O", 0.9444, 0.1522, 0.6979], ["O", 0.4808, 0.0855, 0.8432], ["Dy", 0.4579, 0.248, 0.8112], ["Dy", 0.0576, 0.2725, 0.9244], ["Dy", 0.9191, 0.3481, 0.6746], ["O", 0.6973, 0.2022, 0.699], ["O", 0.4806, 0.9919, 0.6505], ["Dy", 0.2713, 0.6835, 0.8067], ["O", 0.3236, 0.5146, 0.821], ["O", 0.8162, 0.6641, 0.8277], ["O", 0.0223, 0.5023, 0.9626], ["Dy", 0.8313, 0.4385, 0.9347], ["O", 0.4768, 0.5727, 0.7174], ["Dy", 0.035, 0.5012, 0.8715], ["Dy", 0.6333, 0.6686, 0.9404], ["O", 0.34, 0.157, 0.7687], ["O", 0.109, 0.4869, 0.702], ["O", 0.6449, 0.3247, 0.9639], ["O", 0.8003, 0.7594, 0.9043], ["O", 0.6715, 0.8405, 0.6484], ["Si", 0.3386, 0.8433, 0.6697], ["O", 0.5456, 0.4636, 0.7794], ["O", 0.8513, 0.4737, 0.7556], ["O", 0.6545, 0.2589, 0.7969], ["Dy", 0.9908, 0.8801, 0.8076], ["O", 0.3421, 0.1688, 0.6479], ["O", 0.3557, 0.679, 0.9631], ["O", 0.1982, 0.8369, 0.6464], ["Si", 0.6651, 0.0121, 0.9489], ["O", 0.2383, 0.2677, 0.6967], ["Dy", 0.8361, 0.4773, 0.8067], ["O", 0.498, 0.9991, 0.755], ["O", 0.8374, 0.6945, 0.6479], ["O", 0.1777, 0.8538, 0.7991], ["Si", 0.1282, 0.1492, 0.872], ["Dy", 0.2674, 0.9222, 0.8599], ["O", 0.1423, 0.0373, 0.8491], ["Dy", 0.2749, 0.9365, 0.7519], ["O", 0.1386, 0.3418, 0.6484], ["Dy", 0.0761, 0.4959, 0.7479], ["O", 0.6613, 0.9999, 0.913], ["O", 0.118, 0.2785, 0.8544], ["O", 0.6389, 0.3431, 0.9027], ["O", 0.9843, 0.6191, 0.9055], ["O", 0.2616, 0.2454, 0.8954], ["O", 0.5188, 0.5155, 0.9058], ["Dy", 0.8964, 0.0093, 0.7461], ["Si", 0.079, 0.1292, 0.6875], ["O", 0.7488, 0.063, 0.8459], ["O", 0.3242, 0.6917, 0.6489], ["O", 0.3221, 0.1514, 0.9638], ["O", 0.2565, 0.7086, 0.756], ["Dy", 0.7044, 0.5516, 0.8733], ["O", 0.1893, 0.3816, 0.7608], ["O", 0.1689, 0.3303, 0.9641], ["O", 0.8121, 0.4125, 0.8529], ["O", 0.8263, 0.6594, 0.9607], ["O", 0.0309, 0.0268, 0.654], ["O", 0.5224, 0.0052, 0.9634], ["O", 0.6863, 0.3484, 0.6477], ["Dy", 0.5739, 0.6309, 0.8121], ["O", 0.8406, 0.6827, 0.7056], ["O", 0.2562, 0.8832, 0.698], ["O", 0.5627, 0.3512, 0.7216], ["Dy", 0.0201, 0.8592, 0.9283], ["O", 0.8913, 0.3101, 0.9036], ["Dy", 0.7493, 0.9105, 0.8784], ["Dy", 0.1038, 0.3031, 0.8047], ["Dy", 0.0304, 0.8202, 0.6795], ["O", 0.5131, 0.4234, 0.8435], ["O", 0.7042, 0.8695, 0.7168], ["Dy", 0.4873, 0.7802, 0.7399], ["O", 0.824, 0.7905, 0.7709], ["O", 0.4924, 0.4765, 0.9648], ["O", 0.148, 0.8136, 0.9633], ["O", 0.6697, 0.87, 0.9638], ["O", 0.5184, 0.795, 0.7928], ["O", 0.8201, 0.1586, 0.6458], ["O", 0.0014, 0.5286, 0.646], ["Dy", 0.4485, 0.3021, 0.9307], ["Dy", 0.2098, 0.6934, 0.9316], ["O", 0.4931, 0.511, 0.6505], ["Dy", 0.727, 0.5834, 0.7449], ["Dy", 0.5171, 0.2376, 0.6784], ["O", 0.9923, 0.9945, 0.9617]]}, "structure_after_r2scan": {"lattice_angstrom": [[9.228, 5.328, 0.0], [-9.228, 5.328, 0.0], [0.0, 0.0, 44.804]], "sites_fractional": [["Si", 0.9994, 0.5067, 0.6113], ["Si", 0.1753, 0.8343, 0.6103], ["Si", 0.0084, 0.0057, 0.6146], ["Si", 0.1585, 0.3328, 0.6122], ["Si", 0.3307, 0.6682, 0.6119], ["Si", 0.3368, 0.169, 0.6124], ["Si", 0.498, 0.4996, 0.6127], ["Si", 0.6689, 0.8322, 0.6119], ["Si", 0.4978, 0.9993, 0.6121], ["Si", 0.6713, 0.3381, 0.6117], ["Si", 0.8343, 0.6703, 0.6113], ["Si", 0.8304, 0.1629, 0.6103], ["C", 0.1682, 0.6672, 0.5963], ["C", 0.3362, 0.0026, 0.5971], ["C", 0.1686, 0.1699, 0.5989], ["C", 0.3306, 0.5003, 0.5992], ["C", 0.5009, 0.8341, 0.5987], ["C", 0.5022, 0.3361, 0.5982], ["C", 0.6649, 0.6657, 0.5977], ["C", 0.8378, 0.9985, 0.5985], ["C", 0.664, 0.1657, 0.598], ["C", 0.8337, 0.5043, 0.597], ["C", 0.0061, 0.838, 0.5993], ["C", 0.9953, 0.3345, 0.5974], ["Si", 0.1668, 0.6663, 0.555], ["Si", 0.3343, 0.0007, 0.5553], ["Si", 0.1665, 0.1668, 0.5562], ["Si", 0.3327, 0.5001, 0.5561], ["Si", 0.5, 0.8335, 0.5558], ["Si", 0.5006, 0.3342, 0.5559], ["Si", 0.6659, 0.6658, 0.5556], ["Si", 0.835, 0.9994, 0.5559], ["Si", 0.6653, 0.1662, 0.5556], ["Si", 0.833, 0.5006, 0.5554], ["Si", 0.0014, 0.8348, 0.5561], ["Si", 0.9991, 0.3337, 0.5555], ["C", 0.1667, 0.5, 0.5415], ["C", 0.3333, 0.8333, 0.5415], ["C", 0.1667, 1.0, 0.5415], ["C", 0.3333, 0.3333, 0.5415], ["C", 0.5, 0.6667, 0.5415], ["C", 0.5, 0.1667, 0.5415], ["C", 0.6667, 0.5, 0.5415], ["C", 0.8333, 0.8333, 0.5415], ["C", 0.6667, 1.0, 0.5415], ["C", 0.8333, 0.3333, 0.5415], ["C", 0.0, 0.6667, 0.5415], ["C", 0.0, 0.1667, 0.5415], ["Si", 0.1667, 0.5, 0.4993], ["Si", 0.3333, 0.8333, 0.4993], ["Si", 0.1667, 1.0, 0.4993], ["Si", 0.3333, 0.3333, 0.4993], ["Si", 0.5, 0.6667, 0.4993], ["Si", 0.5, 0.1667, 0.4993], ["Si", 0.6667, 0.5, 0.4993], ["Si", 0.8333, 0.8333, 0.4993], ["Si", 0.6667, 1.0, 0.4993], ["Si", 0.8333, 0.3333, 0.4993], ["Si", 0.0, 0.6667, 0.4993], ["Si", 0.0, 0.1667, 0.4993], ["C", 0.1667, 0.6667, 0.4852], ["C", 0.3333, 0.0, 0.4852], ["C", 0.1667, 0.1667, 0.4852], ["C", 0.3333, 0.5, 0.4852], ["C", 0.5, 0.8333, 0.4852], ["C", 0.5, 0.3333, 0.4852], ["C", 0.6667, 0.6667, 0.4852], ["C", 0.8333, 0.0, 0.4852], ["C", 0.6667, 0.1667, 0.4852], ["C", 0.8333, 0.5, 0.4852], ["C", 0.0, 0.8333, 0.4852], ["C", 0.0, 0.3333, 0.4852], ["Si", 0.1667, 0.6667, 0.443], ["Si", 0.3333, 0.0, 0.443], ["Si", 0.1667, 0.1667, 0.443], ["Si", 0.3333, 0.5, 0.443], ["Si", 0.5, 0.8333, 0.443], ["Si", 0.5, 0.3333, 0.443], ["Si", 0.6667, 0.6667, 0.443], ["Si", 0.8333, 0.0, 0.443], ["Si", 0.6667, 0.1667, 0.443], ["Si", 0.8333, 0.5, 0.443], ["Si", 0.0, 0.8333, 0.443], ["Si", 0.0, 0.3333, 0.443], ["C", 1.0, 0.5, 0.4291], ["C", 0.1667, 0.8333, 0.4291], ["C", 0.0, 0.0, 0.4291], ["C", 0.1667, 0.3333, 0.4291], ["C", 0.3333, 0.6667, 0.4291], ["C", 0.3333, 0.1667, 0.4291], ["C", 0.5, 0.5, 0.4291], ["C", 0.6667, 0.8333, 0.4291], ["C", 0.5, 1.0, 0.4291], ["C", 0.6667, 0.3333, 0.4291], ["C", 0.8333, 0.6667, 0.4291], ["C", 0.8333, 0.1667, 0.4291], ["Si", 1.0, 0.5, 0.3869], ["Si", 0.1667, 0.8333, 0.3869], ["Si", 0.0, 0.0, 0.3869], ["Si", 0.1667, 0.3333, 0.3869], ["Si", 0.3333, 0.6667, 0.3869], ["Si", 0.3333, 0.1667, 0.3869], ["Si", 0.5, 0.5, 0.3869], ["Si", 0.6667, 0.8333, 0.3869], ["Si", 0.5, 1.0, 0.3869], ["Si", 0.6667, 0.3333, 0.3869], ["Si", 0.8333, 0.6667, 0.3869], ["Si", 0.8333, 0.1667, 0.3869], ["C", 0.1667, 0.6667, 0.3728], ["C", 0.3333, 0.0, 0.3728], ["C", 0.1667, 0.1667, 0.3728], ["C", 0.3333, 0.5, 0.3728], ["C", 0.5, 0.8333, 0.3728], ["C", 0.5, 0.3333, 0.3728], ["C", 0.6667, 0.6667, 0.3728], ["C", 0.8333, 0.0, 0.3728], ["C", 0.6667, 0.1667, 0.3728], ["C", 0.8333, 0.5, 0.3728], ["C", 0.0, 0.8333, 0.3728], ["C", 0.0, 0.3333, 0.3728], ["H", 0.1667, 0.6667, 0.3489], ["H", 0.3333, 0.0, 0.3489], ["H", 0.1667, 0.1667, 0.3489], ["H", 0.3333, 0.5, 0.3489], ["H", 0.5, 0.8333, 0.3489], ["H", 0.5, 0.3333, 0.3489], ["H", 0.6667, 0.6667, 0.3489], ["H", 0.8333, 0.0, 0.3489], ["H", 0.6667, 0.1667, 0.3489], ["H", 0.8333, 0.5, 0.3489], ["H", 0.0, 0.8333, 0.3489], ["H", 0.0, 0.3333, 0.3489], ["Si", 0.0028, 0.5003, 0.9999], ["Si", 0.164, 0.8269, 0.9988], ["Si", 0.0023, 0.0019, 0.9971], ["Si", 0.166, 0.3318, 0.9999], ["Si", 0.3359, 0.6652, 0.999], ["Si", 0.3278, 0.1603, 0.9994], ["Si", 0.4938, 0.4897, 0.0006], ["Si", 0.666, 0.835, 0.0024], ["Si", 0.4999, 0.9982, 0.0001], ["Si", 0.6626, 0.3319, 0.0003], ["Si", 0.8348, 0.6674, 0.9987], ["Si", 0.8307, 0.1644, 0.0007], ["C", 0.1684, 0.6647, 0.014], ["C", 0.3319, 0.995, 0.0128], ["C", 0.1646, 0.1647, 0.0138], ["C", 0.3325, 0.4981, 0.014], ["C", 0.4997, 0.833, 0.0145], ["C", 0.4962, 0.3272, 0.0148], ["C", 0.6645, 0.6646, 0.0126], ["C", 0.8352, 0.0003, 0.0135], ["C", 0.6656, 0.1657, 0.0139], ["C", 0.8333, 0.4999, 0.013], ["C", 0.0001, 0.8341, 0.0127], ["C", 0.9972, 0.3306, 0.0135], ["Si", 0.1671, 0.6664, 0.0559], ["Si", 0.333, 0.9988, 0.0556], ["Si", 0.1661, 0.1659, 0.0557], ["Si", 0.3329, 0.4995, 0.056], ["Si", 0.4992, 0.8331, 0.0565], ["Si", 0.4988, 0.3318, 0.0563], ["Si", 0.6662, 0.6661, 0.0559], ["Si", 0.8346, 0.0006, 0.0562], ["Si", 0.6664, 0.1666, 0.0563], ["Si", 0.8336, 0.5004, 0.0557], ["Si", 0.0003, 0.8339, 0.0554], ["Si", 0.9991, 0.3326, 0.056], ["C", 0.1667, 0.5, 0.0701], ["C", 0.3333, 0.8333, 0.0701], ["C", 0.1667, 1.0, 0.0701], ["C", 0.3333, 0.3333, 0.0701], ["C", 0.5, 0.6667, 0.0701], ["C", 0.5, 0.1667, 0.0701], ["C", 0.6667, 0.5, 0.0701], ["C", 0.8333, 0.8333, 0.0701], ["C", 0.6667, 1.0, 0.0701], ["C", 0.8333, 0.3333, 0.0701], ["C", 0.0, 0.6667, 0.0701], ["C", 0.0, 0.1667, 0.0701], ["Si", 0.1667, 0.5, 0.1124], ["Si", 0.3333, 0.8333, 0.1124], ["Si", 0.1667, 1.0, 0.1124], ["Si", 0.3333, 0.3333, 0.1124], ["Si", 0.5, 0.6667, 0.1124], ["Si", 0.5, 0.1667, 0.1124], ["Si", 0.6667, 0.5, 0.1124], ["Si", 0.8333, 0.8333, 0.1124], ["Si", 0.6667, 1.0, 0.1124], ["Si", 0.8333, 0.3333, 0.1124], ["Si", 0.0, 0.6667, 0.1124], ["Si", 0.0, 0.1667, 0.1124], ["C", 0.1667, 0.6667, 0.1265], ["C", 0.3333, 0.0, 0.1265], ["C", 0.1667, 0.1667, 0.1265], ["C", 0.3333, 0.5, 0.1265], ["C", 0.5, 0.8333, 0.1265], ["C", 0.5, 0.3333, 0.1265], ["C", 0.6667, 0.6667, 0.1265], ["C", 0.8333, 0.0, 0.1265], ["C", 0.6667, 0.1667, 0.1265], ["C", 0.8333, 0.5, 0.1265], ["C", 0.0, 0.8333, 0.1265], ["C", 0.0, 0.3333, 0.1265], ["Si", 0.1667, 0.6667, 0.1686], ["Si", 0.3333, 0.0, 0.1686], ["Si", 0.1667, 0.1667, 0.1686], ["Si", 0.3333, 0.5, 0.1686], ["Si", 0.5, 0.8333, 0.1686], ["Si", 0.5, 0.3333, 0.1686], ["Si", 0.6667, 0.6667, 0.1686], ["Si", 0.8333, 0.0, 0.1686], ["Si", 0.6667, 0.1667, 0.1686], ["Si", 0.8333, 0.5, 0.1686], ["Si", 0.0, 0.8333, 0.1686], ["Si", 0.0, 0.3333, 0.1686], ["C", 1.0, 0.5, 0.1825], ["C", 0.1667, 0.8333, 0.1825], ["C", 0.0, 0.0, 0.1825], ["C", 0.1667, 0.3333, 0.1825], ["C", 0.3333, 0.6667, 0.1825], ["C", 0.3333, 0.1667, 0.1825], ["C", 0.5, 0.5, 0.1825], ["C", 0.6667, 0.8333, 0.1825], ["C", 0.5, 1.0, 0.1825], ["C", 0.6667, 0.3333, 0.1825], ["C", 0.8333, 0.6667, 0.1825], ["C", 0.8333, 0.1667, 0.1825], ["Si", 1.0, 0.5, 0.2248], ["Si", 0.1667, 0.8333, 0.2248], ["Si", 0.0, 0.0, 0.2248], ["Si", 0.1667, 0.3333, 0.2248], ["Si", 0.3333, 0.6667, 0.2248], ["Si", 0.3333, 0.1667, 0.2248], ["Si", 0.5, 0.5, 0.2248], ["Si", 0.6667, 0.8333, 0.2248], ["Si", 0.5, 1.0, 0.2248], ["Si", 0.6667, 0.3333, 0.2248], ["Si", 0.8333, 0.6667, 0.2248], ["Si", 0.8333, 0.1667, 0.2248], ["C", 0.1667, 0.6667, 0.2389], ["C", 0.3333, 0.0, 0.2389], ["C", 0.1667, 0.1667, 0.2389], ["C", 0.3333, 0.5, 0.2389], ["C", 0.5, 0.8333, 0.2389], ["C", 0.5, 0.3333, 0.2389], ["C", 0.6667, 0.6667, 0.2389], ["C", 0.8333, 0.0, 0.2389], ["C", 0.6667, 0.1667, 0.2389], ["C", 0.8333, 0.5, 0.2389], ["C", 0.0, 0.8333, 0.2389], ["C", 0.0, 0.3333, 0.2389], ["H", 0.1667, 0.6667, 0.2627], ["H", 0.3333, 0.0, 0.2627], ["H", 0.1667, 0.1667, 0.2627], ["H", 0.3333, 0.5, 0.2627], ["H", 0.5, 0.8333, 0.2627], ["H", 0.5, 0.3333, 0.2627], ["H", 0.6667, 0.6667, 0.2627], ["H", 0.8333, 0.0, 0.2627], ["H", 0.6667, 0.1667, 0.2627], ["H", 0.8333, 0.5, 0.2627], ["H", 0.0, 0.8333, 0.2627], ["H", 0.0, 0.3333, 0.2627], ["Dy", 0.6955, 0.9869, 0.6822], ["O", 0.7929, 0.0952, 0.7651], ["Dy", 0.661, 0.1963, 0.7466], ["O", 0.2252, 0.6577, 0.853], ["O", 0.5813, 0.6814, 0.8594], ["Dy", 0.6859, 0.157, 0.8723], ["Dy", 0.6369, 0.9965, 0.8021], ["O", 0.0078, 0.0148, 0.891], ["O", 0.0415, 0.437, 0.8051], ["O", 0.0037, 0.0361, 0.792], ["Dy", 0.2959, 0.4708, 0.6799], ["Dy", 0.3636, 0.3118, 0.743], ["O", 0.198, 0.844, 0.9026], ["O", 0.8084, 0.1449, 0.9614], ["Dy", 0.3736, 0.4631, 0.8721], ["Dy", 0.6647, 0.6599, 0.6797], ["O", 0.057, 0.9681, 0.7096], ["O", 0.2046, 0.4676, 0.9036], ["O", 0.4607, 0.8143, 0.6937], ["O", 0.9422, 0.1247, 0.6987], ["O", 0.4827, 0.037, 0.8426], ["Dy", 0.449, 0.2051, 0.8131], ["Dy", 0.0771, 0.2297, 0.9245], ["Dy", 0.9216, 0.3362, 0.6745], ["O", 0.704, 0.1838, 0.6994], ["O", 0.4825, 0.9824, 0.6513], ["Dy", 0.2746, 0.6389, 0.8068], ["O", 0.3285, 0.4711, 0.8209], ["O", 0.8184, 0.6322, 0.8285], ["O", 0.0109, 0.5012, 0.9633], ["Dy", 0.8326, 0.3635, 0.9335], ["O", 0.4727, 0.5427, 0.7175], ["Dy", 0.04, 0.4467, 0.8703], ["Dy", 0.6412, 0.6577, 0.9391], ["O", 0.3294, 0.1184, 0.7698], ["O", 0.1106, 0.4616, 0.7029], ["O", 0.6549, 0.3277, 0.9638], ["O", 0.8083, 0.7321, 0.9028], ["O", 0.6722, 0.8274, 0.6485], ["Si", 0.3425, 0.8272, 0.6701], ["O", 0.5488, 0.4285, 0.7793], ["O", 0.8484, 0.4327, 0.756], ["O", 0.6488, 0.2198, 0.7978], ["Dy", 0.992, 0.8408, 0.8066], ["O", 0.3471, 0.1654, 0.648], ["O", 0.3485, 0.6744, 0.963], ["O", 0.2042, 0.8318, 0.6466], ["Si", 0.6623, 0.9931, 0.9484], ["O", 0.2326, 0.2417, 0.6972], ["Dy", 0.8316, 0.4386, 0.8069], ["O", 0.4913, 0.962, 0.7564], ["O", 0.8373, 0.688, 0.6473], ["O", 0.1846, 0.8172, 0.8024], ["Si", 0.1504, 0.1261, 0.8713], ["Dy", 0.264, 0.8762, 0.8572], ["O", 0.1924, 0.0433, 0.8458], ["Dy", 0.2704, 0.8962, 0.753], ["O", 0.1336, 0.3304, 0.6483], ["Dy", 0.0718, 0.4527, 0.7487], ["O", 0.6606, 0.9664, 0.9128], ["O", 0.1251, 0.2524, 0.8563], ["O", 0.6417, 0.2929, 0.9029], ["O", 0.9595, 0.5458, 0.903], ["O", 0.2721, 0.2223, 0.897], ["O", 0.5388, 0.489, 0.9053], ["Dy", 0.8999, 0.977, 0.7458], ["Si", 0.0759, 0.102, 0.6874], ["O", 0.7576, 0.0287, 0.8437], ["O", 0.3242, 0.6788, 0.6496], ["O", 0.3179, 0.1484, 0.9636], ["O", 0.2514, 0.6683, 0.7569], ["Dy", 0.725, 0.5144, 0.8755], ["O", 0.1828, 0.3373, 0.7618], ["O", 0.1592, 0.333, 0.9642], ["O", 0.8143, 0.369, 0.8522], ["O", 0.8314, 0.6759, 0.9618], ["O", 0.0313, 0.0127, 0.6535], ["O", 0.525, 0.9988, 0.9626], ["O", 0.6846, 0.3399, 0.6482], ["Dy", 0.5738, 0.5881, 0.8137], ["O", 0.8326, 0.6368, 0.7033], ["O", 0.2516, 0.8494, 0.6991], ["O", 0.5563, 0.313, 0.7221], ["Dy", 0.0198, 0.8489, 0.9289], ["O", 0.9008, 0.2498, 0.9013], ["Dy", 0.7557, 0.8809, 0.8773], ["Dy", 0.1028, 0.2616, 0.8061], ["Dy", 0.0268, 0.7872, 0.679], ["O", 0.5262, 0.3918, 0.8443], ["O", 0.7062, 0.8379, 0.7173], ["Dy", 0.4863, 0.7471, 0.7392], ["O", 0.8599, 0.7574, 0.7673], ["O", 0.4947, 0.4729, 0.9643], ["O", 0.1504, 0.8074, 0.9626], ["O", 0.6689, 0.8558, 0.9642], ["O", 0.5218, 0.7533, 0.7916], ["O", 0.8188, 0.1471, 0.6462], ["O", 0.9996, 0.5228, 0.6471], ["Dy", 0.4687, 0.2895, 0.932], ["Dy", 0.1877, 0.6566, 0.9315], ["O", 0.4905, 0.5025, 0.6498], ["Dy", 0.7296, 0.5452, 0.7437], ["Dy", 0.5194, 0.2089, 0.6778], ["O", 0.0008, 0.0063, 0.96]]}, "definitions": "The barrier for holes is the channel's valence edge less the insulator's, and that for electrons is the insulator's conduction edge less the channel's. By our own rule, the glass's valence edge passes over one filled level for every 20 anions, which in oxides usually puts it 0.2 to 0.7 eV under the highest, and with nitrogen can put it further. Its conduction edge passes over up to as many empty levels that are spread over fewer than ten atoms.", "run_times": ["r²SCAN and HSE06 on the channel's crystal in our DFT code (8 atoms): 8 s on 16 vCPUs (Intel Xeon).", "melt, quench and vibrations of the glass with PET-MAD, 6 runs (102 atoms): 1,871 to 2,344 s each on 4 vCPUs (AMD EPYC, Intel Xeon).", "r²SCAN relaxation of the glass in our DFT code, 6 runs (102 atoms): 235 to 372 s each on 16 vCPUs (AMD EPYC, Intel Xeon).", "levels of the glass in our DFT code, once with HSE06 and twice with dielectric-dependent PBE0, 6 runs (102 atoms): 291 to 630 s each on 16 vCPUs (AMD EPYC, Intel Xeon).", "melt and quench of the insulator on the channel with PET-MAD, 10 runs (272 atoms): 1,136 to 2,006 s each on 16 vCPUs (AMD EPYC).", "r²SCAN relaxation of the stack in our DFT code, 10 runs (368 atoms): 207 to 500 s each on 16 vCPUs (Intel Xeon)."]}